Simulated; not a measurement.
{"formula": "UNb3O10", "space_group": "Fddd", "property": "lattice thermal conductivity", "of": {"temperature_K": 300}, "method": {"name": "harmonic phonons by finite displacements in r²SCAN+U", "program": "Our DFT code for the forces and phonopy 4.13 for the interpolation, with our own scripts for the force constants and sums", "known_error": "In our tests of r²SCAN, 11 of 136 crystals with a measured structure had an imaginary mode, and in 7 crystals whose lowest mode was at 20i to 73i cm⁻¹, VASP's lay within 9 cm⁻¹ of it."}, "notes": ["Wavevectors q are in the reciprocal axes of the conventional cell.", "The vibrations are calculated without spin–orbit coupling, which can shift them with such heavy atoms.", "The remaining notes are on the crystal's structure and ground state.", "The ground state's moments on uranium are the spins alone, without the orbital moments that spin–orbit coupling brings. The real moments on uranium, and their order, may be quite different, or they may vanish.", "In our tests on UO₂, CeO₂ and CeF₃, the gap in r²SCAN+U was about 1 to 3 eV too narrow (against the measured gaps in Chen and Kaltsoyannis, J. Phys. Chem. C 126, 11426, 2022; Lukens et al., Chemical Science, 2023; and Itoh et al., Journal of Luminescence, 2009).", "With spin–orbit coupling a gap in r²SCAN+U is usually too narrow, so it needn't be nearer the real one than the gap without.", "r²SCAN+U can choose the wrong magnetic order, or give one to a crystal that really has none."], "caution": "Some of these results are doubtful; see the notes after them.", "structure": {"origin_choice": 2, "cell": {"a": 7.449, "b": 12.857, "c": 15.871}, "sites": [["U", "8a", 0.125, 0.125, 0.125], ["Nb", "8b", 0.125, 0.125, 0.625], ["Nb", "16g", 0.125, 0.125, 0.3849], ["O", "16f", 0.125, 0.3271, 0.125], ["O", "16g", 0.125, 0.125, 0.0071], ["O", "16g", 0.125, 0.125, 0.5004], ["O", "32h", 0.0712, 0.2735, 0.8779]], "relaxed_in": "r²SCAN+U (U = 1 eV on uranium)", "starting_structure": "a measured one from the Crystallography Open Database"}, "values": {"conductivity_W_per_m_K": null}, "ground_state": {"method": "r²SCAN+U", "program": "our DFT code", "energy_above_hull_meV_per_atom": 0, "magnetic_order": "ferromagnetic", "kind_of_order_is_decided_in_this_method": false}, "notes_on_the_results": {"notes": ["No conductivity was calculated, since the Boltzmann equation needs every phonon to be real.", "There are imaginary modes at 5 of the 5 wavevectors that were calculated. The lowest calculated mode is 69i cm⁻¹ at the zone-boundary point q = (0, 1, 0). It has 89% of its kinetic energy on O and 11% on Nb. O moves furthest. So the crystal would distort at 0 K, unless zero-point motion prevents it. Heat can make such a structure stable, which harmonic phonons can't show.", "The remaining notes are on the crystal's structure and ground state.", "The magnetic order is undecided, since the lowest states are too close to rank with confidence."]}, "run_times": {"this_property": ["Our DFT code, r²SCAN+U single point, 38 runs (spin-polarised): from 43 s (28 atoms, 96 k-points) to 22 min (56 atoms, 48 k-points) on 16 vCPUs (AMD EPYC), summing to 7.9 h.", "Our DFT code, r²SCAN+U single point, 67 runs (56 atoms, 48 k-points, spin-polarised): 5.6 to 30 min each on 32 vCPUs, summing to 17 h.", "Our DFT code, PBEsol+U single point, 2 runs (28 atoms, 3×3×3 k-mesh, spin-polarised): 23 to 30 s each on 4 vCPUs (AMD EPYC).", "Our DFT code, PBEsol+U single point (28 atoms, 5×5×5 k-mesh, spin-polarised): 25 s on 16 vCPUs (AMD EPYC).", "Our DFT code, PBEsol+U search for the lowest filling of the orbitals (28 atoms, 2×2×2 k-mesh, spin-polarised, light settings): 2.0 min on 4 vCPUs (AMD EPYC).", "Our DFT code, PBEsol+U relaxation (28 atoms, 3×3×3 k-mesh, spin-polarised, 8 steps): 68 s on 16 vCPUs (AMD EPYC).", "Our DFT code, PBEsol+U single point with band energies, 2 runs (28 atoms, 5×5×5 k-mesh, spin-polarised): 36 s (bands at 31 k-points) and 43 s (bands at 66 k-points) on 16 vCPUs (AMD EPYC).", "Our DFT code, PBEsol+U DFPT permittivity and Born charges with their ground state (28 atoms, 45 k-points, 192-point k-mesh for the field's response in a reduced basis, spin-polarised): 6.8 min on 32 vCPUs (AMD EPYC).", "phonopy, phonon spectrum and thermal properties from given force constants (28 atoms): 11 s on 4 vCPUs (AMD EPYC).", "phonopy, phonon density of states from given force constants (28 atoms): 5 s on 4 vCPUs (AMD EPYC).", "Together these used 681 vCPU-hours."]}}